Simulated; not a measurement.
{"formula": "ScMoO2", "space_group": "C2/c", "property": "electric field gradients and quadrupole couplings", "method": {"name": "r²SCAN+U (U = 2.7 eV on Mo)", "program": "our DFT code", "known_error": "In our tests on 74 crystals, none a known magnet or with a U, 83 quadrupole couplings lay typically 10% from the measured ones, but small ones can be far off, and in four salts with nearly degenerate d orbitals Fe's Mössbauer splittings were mostly 1.6 to 3 times too large."}, "notes": ["The gradients are for atoms at rest. Vzz is the tensor's principal value of largest size. A coupling is the size of eQVzz/h, for the isotope's tabulated quadrupole moment Q (Stone, IAEA, INDC(NDS)-0833, 2021).", "The gradients are those of the magnetic state, whose order, uneven filling of the orbitals or slight distortion can give a site a gradient or an asymmetry that the structure's symmetry forbids. Where it makes a site's atoms differ, the largest is given. An NQR line leaves out the hyperfine field of that order, which would split it.", "The remaining notes are on the crystal's structure and ground state.", "In r²SCAN+U, our DFT code puts Mo₂O₃, of which our lists have no measured sample, 0.2 eV per Mo below a mixture of Mo and MoO₂, with the metal at its fitted energy. VASP, whose U acts on other orbitals, puts it 0.1 eV above. So the energy of a reaction in which trivalent Mo changes its valence is unsure by a few tenths of an eV per Mo, which can bear on the energy above the hull.", "A non-collinear magnetic order, of which none was calculated, may be lower.", "The gap in r²SCAN+U may be too narrow, but a U on Mo or W can also open a gap in a crystal that is really a metal.", "r²SCAN+U can choose the wrong magnetic order, or give one to a crystal that really has none."], "caution": "The crystal's structure or ground state is in some doubt; see the notes after the results.", "values": {"sites": {"Sc": {"Vzz_1e21_V_per_m2": 3.6, "asymmetry": 0.17, "Vzz_axis": "at 65° to its shortest bond (to O)", "isotope": "45Sc", "quadrupole_coupling_size_MHz": 19.1, "highest_NQR_line_MHz": 4.09}, "Mo": {"Vzz_1e21_V_per_m2": -17.4, "asymmetry": 0.08, "isotope": "95Mo", "quadrupole_coupling_size_MHz": 9.24, "highest_NQR_line_MHz": 2.77}, "O": {"Vzz_1e21_V_per_m2": 2.45, "asymmetry": 0.08, "isotope": "17O", "quadrupole_coupling_size_MHz": 1.52, "highest_NQR_line_MHz": 0.455}}}, "structure": {"cell": {"a": 12.768, "b": 3.187, "c": 5.553, "beta": 98.29}, "sites": [["Sc", "4c", 0.25, 0.25, 0], ["Mo", "4e", 0, 0.2039, 0.25], ["O", "8f", 0.1681, 0.2461, 0.3057]], "relaxed_in": "r²SCAN+U (U = 2.7 eV on Mo)", "starting_structure": "a calculated one from the Alexandria database"}, "ground_state": {"method": "r²SCAN+U", "program": "our DFT code", "energy_above_hull_meV_per_atom": 277, "magnetic_order": "antiferromagnetic"}, "notes_on_the_results": {"notes": ["The remaining notes are on the crystal's structure and ground state.", "The crystal's relaxation began in space group R-3m with 4 atoms in the primitive cell, and didn't keep that symmetry.", "The lowest calculated mixture of competing phases rests on the fitted energy of Mo, with which that metal's compounds are usually off by 0.1 eV for each of its atoms, and seldom by over 0.3. Alloys and other metal-rich compounds of Mo are left out in r²SCAN+U, and one of them might lower the mixture.", "The electrons with a U may settle in several states, and this is the lowest that a search found in this cell.", "A U works against bonds between atoms of Mo or W, and favours moments in their place: in our tests with r²SCAN, it removed the pairs of MoO₂'s measured structure, and took the real La₂Mo₂O₇ from 9 to 67 meV per atom above the hull. Here such atoms have moments and lie near enough to bond, so those moments, the structure and any gap may be false, and the crystal may seem more stable than it is."]}, "run_times": {"this_property": ["Our DFT code, r²SCAN+U single point with electric field gradients (16 atoms, 400 k-points, spin-polarised): 43 s on 16 vCPUs (AMD EPYC)."]}}